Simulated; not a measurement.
{"material": "amorphous Ga₅₀Sn₂₃Zn₁₈Zr₉ oxide", "nominal_atomic_percent": {"Ga": 19.46, "O": 61.09, "Sn": 8.95, "Zn": 7.0, "Zr": 3.5}, "how_its_cells_were_made": "The learned potential PET-MAD-S 1.6 cooled 6 melts of about 101 atoms (starting temperature 3500 to 4000 K) at 77 to 89 K/ps, with its pressure corrected to DFT's, to 45% of their starting temperature, and then to 300 K in a few ps. VASP, in r²SCAN+rVV10 without spin, then relaxed each glass's atoms and volume at 0 K. Springs kept the hot anions from pairing. So fast a quench leaves more disorder than a real glass has, and the composition may really crystallise or unmix.", "cell": "Number 6 of 6. One cell's values scatter about the glass's.", "atoms_in_the_cell": {"Ga": 20, "O": 61, "Sn": 9, "Zn": 7, "Zr": 3}, "structure": {"method": "A learned potential's quench, last relaxed in r²SCAN+rVV10 by our DFT code.", "cubic_cell_side_angstrom": 10.802, "positions_angstrom": {"Ga": [[7.74, 2.88, 4.19], [0.19, 7.46, 6.16], [9.11, 3.13, 9.07], [4.22, 0.43, 8.64], [1.53, 8.67, 1.53], [7.48, 10.27, 2.74], [6.13, 2.93, 9.8], [6.81, 8.92, 7.3], [6.67, 5.76, 7.42], [9.55, 9.8, 8.35], [3.53, 6.01, 1.96], [7.95, 7.72, 4.74], [2.69, 2.84, 9.84], [1.2, 4.51, 7.65], [4.27, 10.43, 2.39], [1.78, 6.74, 9.95], [9.63, 0.53, 0.38], [6.31, 2.56, 6.98], [0.4, 6.83, 3.58], [9.75, 6.54, 8.61]], "O": [[5.96, 0.3, 3.41], [10.49, 10.5, 9.76], [3.73, 1.87, 4.61], [7.84, 4.68, 4.54], [10.77, 7.84, 2.12], [8.73, 4.65, 10.0], [0.02, 0.54, 1.76], [4.93, 6.69, 3.37], [5.95, 3.49, 3.41], [8.07, 9.07, 6.0], [0.32, 5.62, 6.42], [3.35, 4.15, 2.4], [9.23, 2.26, 10.7], [2.51, 10.15, 1.74], [1.22, 2.64, 3.1], [4.85, 1.46, 7.19], [4.85, 9.56, 9.27], [8.01, 10.57, 0.96], [6.14, 4.91, 9.13], [5.47, 9.39, 1.45], [5.68, 1.08, 9.86], [7.44, 2.59, 8.42], [9.09, 7.38, 10.05], [1.33, 7.93, 4.82], [1.26, 5.22, 3.54], [3.91, 9.72, 4.16], [6.61, 6.74, 5.55], [1.46, 2.79, 0.4], [2.71, 4.17, 8.63], [9.68, 6.99, 4.76], [2.67, 7.53, 2.59], [5.97, 4.29, 6.51], [4.36, 3.41, 10.55], [9.57, 2.69, 5.14], [2.11, 5.72, 0.68], [6.94, 1.65, 5.48], [8.82, 0.12, 3.82], [8.76, 2.6, 2.65], [6.69, 7.94, 10.66], [3.6, 7.24, 6.28], [10.6, 3.12, 8.01], [0.63, 0.66, 4.97], [6.01, 7.41, 8.01], [4.91, 6.05, 0.8], [1.46, 8.45, 10.52], [10.18, 4.96, 1.55], [3.76, 4.96, 4.98], [7.73, 9.76, 8.71], [6.7, 3.15, 0.76], [7.47, 8.4, 3.1], [3.37, 6.9, 9.09], [7.73, 5.9, 1.46], [1.58, 3.2, 6.2], [10.34, 8.21, 7.69], [2.7, 1.05, 9.51], [9.6, 0.47, 7.19], [5.3, 9.67, 6.58], [2.73, 9.86, 7.84], [3.97, 1.35, 1.73], [8.54, 5.75, 7.44], [0.55, 5.77, 9.02]], "Sn": [[4.05, 8.33, 7.85], [4.93, 3.03, 1.74], [8.54, 3.92, 1.1], [2.57, 3.5, 4.48], [1.2, 4.23, 1.73], [10.34, 1.43, 3.48], [5.72, 5.14, 4.64], [0.08, 1.85, 6.44], [3.39, 7.83, 4.47]], "Zn": [[9.58, 6.82, 0.98], [1.62, 10.11, 9.42], [7.38, 6.2, 10.07], [1.94, 1.17, 1.44], [4.34, 5.36, 9.71], [9.35, 5.01, 5.69], [8.41, 0.17, 5.69]], "Zr": [[4.93, 0.48, 5.21], [6.25, 7.35, 1.67], [6.45, 9.96, 10.43]]}}, "density": {"method": "The volume that VASP's r²SCAN+rVV10 gave after the learned potential's quench.", "known_error": "It was 4% from the measured density (root mean square) in 45 oxide glasses and dense films.", "g_per_cm3": 5.49}, "thermal_conductivity": {"method": "Calculated by the harmonic theory of Allen and Feldman, in r²SCAN+rVV10 without spin, by our plane-wave PAW DFT code. That relaxed the cell's atoms again at its volume, to 0.003 eV/Å, and found its force constants by perturbation theory, at 500 eV and Γ. They were interpolated to 4×4×4 wavevectors, with the long-ranged forces of the Born charges. A mode's diffusivity sums its couplings to the others by the heat flux, and we gave that sum's delta function a Gaussian's standard deviation of 1 meV, which is four spacings of the lower half of the modes. The modes have Bose–Einstein statistics, and the structure is frozen at every temperature. Anharmonicity, the long free paths of sound waves, any electrons' heat and a film's interfaces are left out.", "known_error": "It usually reads low, and it failed its check on films. For about 55 bulk oxide glasses at room temperature, it gave a median 0.8 of the measured value, and 0.65 to 1.1 for eight in ten. About a quarter of those were measured as diffusivities, which we multiplied by our own heat capacities. For 19 oxide and nitride films the median was 0.8 too, but that range was 0.5 to 1.6, and it predicted the changes between one laboratory's films no better than assuming none. In–Zn and In–Ga–Zn oxides read 0.45 to 0.75, and no oxide of Hf or Zr could be checked. Other temperatures are nearly unchecked, and the cold values can be much lower still, as Si₃N₄'s was at 100 K.", "at_300_k_w_per_m_k": 0.813, "along_x_y_and_z_at_300_k_w_per_m_k": [0.745, 0.801, 0.894], "by_temperature_w_per_m_k": {"100 K": 0.453, "150 K": 0.601, "200 K": 0.699, "250 K": 0.766, "300 K": 0.813, "400 K": 0.872, "500 K": 0.905, "600 K": 0.924}}, "dielectric_response": {"method": "Perturbation theory in r²SCAN+rVV10 by our DFT code, on a shifted 2×2×2 mesh, with the ions' part from the harmonic modes at Γ. One soft mode can dominate that part in a cell.", "known_error": "These weren't themselves checked against measurements. In 356 oxide cells both constants were a median 2% above those of a method in VASP, whose static constant erred by about 25% against measured oxides. That one was 1.6 to 1.8 times too high for five of nine films with much La or Zr, and only 0.4 to 0.6 of the four highest measured constants, those of Nb₂O₅, SrTa₂O₆, LaLuO₃ and a bismuth borate.", "electronic_dielectric_constant": 3.82, "static_dielectric_constant": 12.8, "mean_born_charges_e": {"Ga": 2.95, "O": -2.05, "Sn": 3.99, "Zn": 2.17, "Zr": 4.98}}, "run_times": ["r²SCAN+rVV10 relaxation, perturbation theory with a field and Allen–Feldman sums in our DFT code (100 atoms): 658 s on 16 vCPUs (AMD EPYC)."]}